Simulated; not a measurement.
{"material": "amorphous La₆₄Ti₃₆ oxide", "family": "amorphous high-κ oxides", "design": {"base": "La", "second": "Ti", "second_percent": 36, "third": null, "third_percent": 0, "fourth": null, "fourth_percent": 0, "nitrogen": 0}, "nominal_atomic_percent": {"La": 23.88, "O": 62.69, "Ti": 13.43}, "method": "One cell of this glass, which learned potentials quenched from the melt and DFT then relaxed. One cell's values scatter about the glass's. Springs kept the hot anions from pairing. So fast a quench leaves more disorder than a real glass has, and the composition may really crystallise or unmix. VASP then calculated the cells in r²SCAN+rVV10 at one k-point, without spin. A learned potential proposes how the ions follow a strain or a field, and directions in which it slides are pinned. That can leave one cell's modulus a fifth too high. The moduli are Voigt's averages, an upper bound. Neighbours are counted within 1.32 times the cation's usual distance to its three nearest anions, and their means are over the cations. The mean bond length averages each kind of bond's median. The formation energy is from the elements' crystals and molecules, with no correction. The electrons' responses are plain r²SCAN's. The spectrum is of independent electrons on a finer mesh, with the empty bands raised by HSE06's shift. Tauc's line is fitted where α is 30,000 to 200,000 per cm, and no gap is given where it ends well below the cells' lowest transitions. The index is at 633 nm, from ε∞ in a finite field, with that spectrum's dispersion.", "check_against_measurements": {"summary": "Against measurements on dense films and bulk glasses of oxides and oxynitrides, this method's mean error, and its root-mean-square error in a change, were: density 1% low and 5% (45 cases); Young's modulus 18% low and 21% (29 cases); index 1% high and 3% (34 cases); dielectric constant κ 3% low and 37% (76 cases); Tauc gap 13% low and 23% (31 cases, and 1 with no value). Over amorphous materials of all sorts, they were 1% high and 2% for 50 bond lengths, and 1% high and 13% for 53 coordination numbers. No formation energy or thermal conductivity was compared.", "properties": {"density": {"bar": "met", "least_change_taken_as_resolved": "12%"}, "Young's modulus": {"bar": "missed, with an error in a change of 21% (23% among films), against a bar of 11% and 64% for predicting no change", "least_change_taken_as_resolved": "26%"}, "refractive index": {"bar": "missed, with an error in a change of 4.1% among films, against a bar of 3.5% and 19% for predicting no change", "least_change_taken_as_resolved": "7%"}, "dielectric constant κ": {"bar": "missed, with an error in a change of 37% (45% among films), against a bar of 15% and 90% for predicting no change", "least_change_taken_as_resolved": "57%"}, "Tauc gap": {"bar": "missed, with an error in a change of 23%, against a bar of 9% and 39% for predicting no change", "least_change_taken_as_resolved": "26%"}, "mean bond length": {"bar": "missed, with an error in a change of 2.7% among films, against a bar of 2% and 22% for predicting no change", "least_change_taken_as_resolved": "4%"}, "mean coordination number": {"bar": "missed, with an error in a change of 13% (15% among films), against a bar of 10% and 69% for predicting no change", "least_change_taken_as_resolved": "17%"}}}, "known_limit": "In the comparison with measurements, five of nine films with much La or Zr had a calculated κ of 1.6 to 1.8 times the measured one, though two of LaLuO₃ had a third too little. So a rise in κ that comes from adding either may not be real.", "atoms_in_the_cell": {"La": 24, "O": 64, "Ti": 14}, "density_g_per_cm3": 5.407, "youngs_modulus_gpa": 88.465, "mean_coordination": 6.237, "mean_bond_length_angstrom": 2.309, "formation_energy_ev_per_atom": -3.631, "static_dielectric_constant": 20.8, "refractive_index": 2.098, "tauc_gap_ev": 4.771, "bulk_modulus_gpa": 77.147, "shear_modulus_gpa": 33.794, "electronic_dielectric_constant": 4.239, "hse06_gap_between_levels_at_gamma_ev": 4.4, "failures": [], "structure_from_the_learned_potential": {"cubic_cell_side_angstrom": 11.589, "positions_angstrom": {"La": [[3.47, 1.387, 8.691], [0.78, 7.618, 9.498], [6.92, 8.044, 5.834], [6.368, 5.756, 2.7], [0.092, 6.697, 5.747], [3.672, 6.706, 11.451], [9.83, 1.731, 9.971], [6.719, 4.062, 8.639], [1.696, 10.05, 6.458], [2.906, 4.806, 8.459], [11.562, 2.083, 6.732], [10.881, 3.569, 2.71], [9.712, 9.942, 7.688], [8.695, 4.481, 5.121], [3.982, 9.048, 2.995], [2.39, 0.522, 3.391], [0.651, 7.7, 2.078], [6.827, 0.036, 2.856], [4.217, 9.174, 8.911], [9.076, 5.988, 0.251], [4.64, 3.434, 5.438], [9.33, 9.901, 0.261], [4.431, 0.181, 0.246], [10.248, 0.293, 3.84]], "O": [[4.93, 7.114, 4.307], [7.409, 1.897, 9.421], [8.9, 9.256, 5.354], [3.041, 7.112, 9.127], [4.583, 8.365, 6.731], [5.737, 7.694, 10.04], [8.47, 5.775, 9.447], [0.647, 0.234, 5.29], [1.918, 9.783, 2.568], [4.718, 3.269, 7.773], [4.402, 9.315, 11.471], [7.782, 8.661, 8.079], [9.295, 3.275, 0.078], [2.198, 7.91, 5.191], [8.036, 0.744, 4.696], [4.565, 11.209, 2.455], [9.548, 5.922, 6.851], [0.342, 2.747, 10.744], [0.092, 0.212, 8.452], [11.237, 0.218, 11.344], [9.872, 7.986, 1.586], [10.273, 2.511, 4.787], [8.939, 10.208, 2.739], [5.685, 7.633, 1.439], [3.372, 10.495, 4.86], [4.377, 4.423, 1.445], [7.984, 8.061, 11.026], [1.919, 9.784, 9.017], [6.931, 4.521, 0.419], [8.459, 4.286, 2.572], [6.28, 2.084, 1.135], [2.808, 3.267, 3.784], [8.562, 11.074, 9.711], [2.1, 0.435, 10.608], [10.878, 5.618, 10.248], [1.652, 7.794, 0.036], [11.552, 8.626, 7.224], [2.706, 1.372, 1.291], [6.677, 0.003, 7.212], [2.42, 5.995, 2.422], [0.42, 5.606, 7.903], [3.809, 11.103, 7.317], [0.255, 1.221, 2.214], [5.991, 9.994, 4.684], [10.048, 3.455, 8.256], [6.525, 6.307, 7.741], [9.429, 0.761, 7.147], [5.413, 11.252, 9.681], [2.002, 5.119, 10.711], [6.355, 4.599, 4.587], [8.8, 1.528, 2.157], [7.439, 2.977, 6.573], [4.497, 2.276, 10.654], [1.308, 3.523, 1.302], [4.911, 4.824, 10.27], [11.009, 8.309, 4.055], [8.056, 7.126, 3.85], [10.967, 9.499, 10.014], [4.999, 1.111, 5.018], [10.843, 5.198, 4.276], [1.984, 2.708, 7.6], [3.365, 5.44, 6.241], [11.19, 5.419, 1.176], [6.89, 10.325, 0.689]], "Ti": [[10.218, 5.227, 8.419], [2.71, 4.238, 2.278], [7.989, 2.941, 1.318], [7.3, 7.258, 9.101], [5.284, 3.613, 0.043], [4.887, 11.065, 5.724], [6.193, 8.734, 0.09], [0.681, 10.919, 9.894], [0.465, 4.532, 11.33], [9.291, 8.546, 3.603], [3.743, 7.126, 5.683], [1.068, 1.488, 0.482], [7.862, 1.217, 6.377], [7.006, 0.184, 9.071]]}}, "structure_relaxed_by_dft": {"cubic_cell_side_angstrom": 11.559, "positions_angstrom": {"La": [[3.452, 1.368, 8.675], [0.773, 7.586, 9.481], [6.913, 8.048, 5.812], [6.34, 5.743, 2.692], [0.11, 6.657, 5.741], [3.679, 6.676, 11.411], [9.807, 1.705, 9.952], [6.711, 4.065, 8.636], [1.683, 9.997, 6.413], [2.907, 4.781, 8.434], [11.535, 2.089, 6.722], [10.834, 3.552, 2.694], [9.698, 9.923, 7.654], [8.663, 4.482, 5.112], [3.96, 9.031, 2.962], [2.442, 0.599, 3.432], [0.658, 7.671, 2.097], [6.819, 0.046, 2.834], [4.193, 9.152, 8.88], [9.058, 5.968, 0.254], [4.643, 3.423, 5.462], [9.313, 9.872, 0.265], [4.405, 0.172, 0.249], [10.226, 0.28, 3.863]], "O": [[4.925, 7.106, 4.274], [7.375, 1.877, 9.383], [8.895, 9.273, 5.342], [3.027, 7.093, 9.087], [4.569, 8.359, 6.69], [5.715, 7.679, 10.003], [8.448, 5.76, 9.416], [0.646, 0.23, 5.3], [1.904, 9.741, 2.556], [4.713, 3.24, 7.782], [4.385, 9.284, 11.434], [7.763, 8.654, 8.052], [9.254, 3.281, 0.045], [2.196, 7.872, 5.157], [7.997, 0.786, 4.673], [4.552, 11.198, 2.454], [9.52, 5.903, 6.835], [0.33, 2.72, 10.741], [0.065, 0.234, 8.464], [11.189, 0.194, 11.34], [9.85, 7.963, 1.603], [10.245, 2.521, 4.79], [8.926, 10.194, 2.728], [5.651, 7.599, 1.425], [3.357, 10.459, 4.834], [4.344, 4.449, 1.41], [7.958, 8.04, 10.995], [1.905, 9.766, 8.973], [6.911, 4.519, 0.41], [8.444, 4.298, 2.549], [6.258, 2.088, 1.144], [2.82, 3.245, 3.792], [8.542, 11.042, 9.695], [2.084, 0.426, 10.603], [10.852, 5.603, 10.211], [1.654, 7.749, 0.043], [11.522, 8.57, 7.201], [2.707, 1.389, 1.303], [6.666, 11.545, 7.182], [2.413, 5.979, 2.464], [0.42, 5.542, 7.872], [3.801, 11.079, 7.288], [0.264, 1.209, 2.241], [5.992, 9.984, 4.664], [10.002, 3.423, 8.231], [6.509, 6.301, 7.705], [9.405, 0.748, 7.109], [5.38, 11.22, 9.639], [2.004, 5.083, 10.668], [6.336, 4.582, 4.566], [8.798, 1.544, 2.145], [7.392, 2.981, 6.565], [4.485, 2.27, 10.622], [1.31, 3.511, 1.311], [4.905, 4.82, 10.227], [10.993, 8.315, 4.063], [8.042, 7.107, 3.862], [10.927, 9.458, 9.988], [4.918, 1.111, 4.973], [10.817, 5.193, 4.255], [2.011, 2.69, 7.521], [3.37, 5.42, 6.226], [11.166, 5.4, 1.164], [6.865, 10.301, 0.682]], "Ti": [[10.192, 5.189, 8.395], [2.704, 4.229, 2.291], [7.965, 2.941, 1.306], [7.284, 7.243, 9.069], [5.269, 3.603, 0.04], [4.869, 11.038, 5.7], [6.178, 8.706, 0.084], [0.674, 10.878, 9.88], [0.464, 4.51, 11.297], [9.278, 8.524, 3.59], [3.746, 7.098, 5.653], [1.059, 1.468, 0.512], [7.836, 1.226, 6.362], [6.983, 0.166, 9.042]]}}, "run_times": ["melt and quench on the learned potential PET-MAD-S 1.6, 6 runs (99 to 102 atoms): 5,185 to 8,917 s each on 4 vCPUs (Intel Xeon).", "r²SCAN+rVV10 relaxation in VASP, 6 runs (99 to 102 atoms): 559 to 1,352 s each on 16 vCPUs (AMD EPYC).", "r²SCAN response to a field in VASP, 4 runs (99 to 102 atoms): 1,730 to 3,214 s each on 16 vCPUs (AMD EPYC, Intel Xeon).", "r²SCAN+rVV10 force constants in VASP, 4 runs (99 to 102 atoms): 778 to 1,743 s each on 16 vCPUs (AMD EPYC, Intel Xeon).", "r²SCAN+rVV10 elastic constants in VASP, 6 runs (99 to 102 atoms): 1,292 to 4,416 s each on 16 vCPUs (AMD EPYC, Intel Xeon).", "HSE06 levels in VASP, 4 runs (99 to 102 atoms): 370 to 573 s each on 16 vCPUs (AMD EPYC, Intel Xeon).", "r²SCAN optical spectrum in VASP, 4 runs (99 to 102 atoms): 995 to 2,092 s each on 16 vCPUs (AMD EPYC, Intel Xeon).", "r²SCAN response to a field in VASP (again, by damped steps, as the Born charges had missed their sum rule) (102 atoms): 2,211 s on 16 vCPUs (AMD EPYC)."]}